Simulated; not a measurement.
{"formula": "Sc2Mo3Ge4", "space_group": "Pnma", "property": "surface energy and work function", "of": {"face": "(0 0 1)", "termination": "2 Sc, with Mo2Ge at 0.12 Å beneath it as cut"}, "method": {"name": "r²SCAN on a slab", "program": "dft", "known_error": "In our r²SCAN tests, work functions were 0.2 eV too low on average and up to 0.7 (37 faces of 16 crystals), and five elements' mean surface energies within 21% of measurement; compounds' are untested."}, "notes": ["The surface stress is rough: in our test on one face of a metal, it went from 0.8 to 1.9 N/m with the mesh and the thickness.", "The cut breaks 14.0 Mo–Ge (2.54 to 2.74 Å), 14.0 Sc–Ge (2.74 to 2.91 Å), 9.3 Sc–Mo (3.20 to 3.23 Å), 4.7 Mo–Mo (3.05 Å) and 4.7 Sc–Sc (3.51 Å) bonds per nm², for the two new faces together.", "The slab is bare and stoichiometric. A learned potential (PET-OMat) chose its cut and starting positions, from which r²SCAN relaxed it. A reconstruction may have been missed, and no other thickness was tried."], "structure": {"cell": {"a": 6.688, "b": 12.852, "c": 6.897}, "sites": [["Sc", "8d", 0.0105, 0.0905, 0.1734], ["Mo", "4c", 0.1634, 0.25, 0.5029], ["Mo", "8d", 0.1702, 0.6256, 0.343], ["Ge", "4c", 0.0292, 0.25, 0.8779], ["Ge", "4c", 0.3072, 0.25, 0.1524], ["Ge", "8d", 0.1757, 0.0456, 0.5418]], "relaxed_in": "r²SCAN", "starting_structure": "a calculated one from the Materials Project", "slab": {"atoms": 72, "thickness_A": 13.8, "surface_cell": {"a": 6.69, "b": 12.85, "gamma": 90.0}}}, "values": {"surface_energy_J_per_m2": 1.93, "work_function_eV": 3.69, "tensile_surface_stress_averaged_over_directions_N_per_m": 1.8, "outer_atoms_move_out_from_slab_middle_A": {"Sc": -0.12}}, "ground_state": {"method": "r²SCAN", "program": "dft", "energy_above_hull_meV_per_atom": 0, "magnetic_order": "none"}, "notes_on_the_results": {"notes": ["Another cut of this face gives 1.93 J/m²."]}, "run_times": {"this_property": ["The learned potential PET-OMat, first guess at the structure, which DFT may not use (36 atoms): 10 s on 4 vCPUs (Intel Xeon).", "The learned potential PET-OMat, screening and relaxations of candidate slabs, 4 runs (at most 112 atoms): from 43 s (1 face) to 3.0 min (12 faces) on 16 vCPUs, summing to 5.4 min.", "r²SCAN relaxation in a fixed cell, 4 runs (cell with vacuum): from 44 s (36 atoms, 36 k-points, 5 steps) to 3.6 min (72 atoms, 18 k-points, 6 steps) on 16 vCPUs, summing to 7.5 min.", "r²SCAN single point, 7 runs: from 36 s (36 atoms, 72 k-points, cell with vacuum) to 4.0 min (72 atoms, 40 k-points, cell with vacuum) on 16 vCPUs, summing to 15 min.", "Together these used 7.3 vCPU-hours.", "These runs were for 4 cuts of its faces together."]}}